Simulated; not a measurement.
{"formula": "NdMgPt", "space_group": "P-62m", "property": "surface energy and work function", "of": {"face": "(1 1 -2 0)", "terminations": ["2 Mg, with 3 Pt at 0.90 Å beneath it as cut", "Mg, with 2 Nd at 0.24 Å beneath it as cut"]}, "method": {"name": "r²SCAN on a slab", "program": "our DFT code", "known_error": "In our r²SCAN tests, work functions were 0.2 eV too low on average and up to 0.7 (37 faces of 16 crystals), and five elements' mean surface energies within 21% of measurement; compounds' are untested."}, "notes": ["The surface stress is rough: in our test on one face of a metal, it went from 0.8 to 1.9 N/m with the mesh and the thickness.", "The cut breaks 18.6 Nd–Mg (3.34 to 3.40 Å), 9.3 Nd–Pt (3.07 to 3.12 Å) and 7.4 Mg–Pt (2.94 Å) bonds per nm², for the two new faces together.", "The slab's two sides differ, so its energy and stress are their means, and any pair of numbers is in the order of the terminations.", "The slab is bare and stoichiometric. A learned potential (PET-OMat) chose its cut and starting positions, from which r²SCAN relaxed it, with its middle held. A reconstruction may have been missed, and no other thickness was tried.", "The values leave out spin–orbit coupling.", "The remaining notes are on the crystal's structure and ground state.", "Nd is calculated as trivalent, with its 4f electrons held in the core, so their moment and levels are left out. Its PAW file is pslibrary's, regenerated with an added f projector that was set by agreement with VASP.", "The ground state's values with spin–orbit coupling are our DFT code's without it, plus the changes that VASP finds in r²SCAN, since our DFT code can't add it with our PAW files that hold 4f electrons in the core."], "values": {"mean_surface_energy_J_per_m2": 1.01, "work_function_eV": [3.39, 2.91], "mean_tensile_surface_stress_averaged_over_directions_N_per_m": 1.1, "outer_atoms_move_out_from_slab_middle_A": [{"Mg": -0.04}, {"Mg": -0.05}]}, "structure": {"cell": {"a": 7.552, "c": 4.114}, "sites": [["Nd", "3f", 0.413, 0, 0], ["Mg", "3g", 0.7612, 0, 0.5], ["Pt", "1a", 0, 0, 0], ["Pt", "2d", "1/3", "2/3", 0.5]], "relaxed_in": "r²SCAN", "starting_structure": "a measured one from the Crystallography Open Database", "slab": {"atoms": 27, "thickness_A": 11.3, "surface_cell": {"a": 4.11, "b": 13.08, "gamma": 90.0}}}, "ground_state": {"method": "r²SCAN", "program": "our DFT code", "energy_above_hull_meV_per_atom": 0, "magnetic_order_without_4f_moments": "none"}, "notes_on_the_results": {"notes": ["Another cut of this face gives 1.07 J/m², as the mean of its two sides."]}, "run_times": {"this_property": ["The learned potential PET-OMat, first guess at the structure, which DFT may not use (9 atoms): 13 s on 4 vCPUs (Intel Xeon).", "The learned potential PET-OMat, screening and relaxations of candidate slabs, 3 runs (at most 112 atoms): from 19 s (1 face) to 3.7 min (10 faces) on 16 vCPUs (AMD EPYC), summing to 4.6 min.", "Our DFT code, r²SCAN relaxation in a fixed cell, 4 runs (cell with vacuum): from 22 s (27 atoms, 25 k-points, 4 steps) to 3.6 min (54 atoms, 18 k-points, 6 steps) on 16 vCPUs (AMD EPYC), summing to 5.2 min.", "Our DFT code, r²SCAN single point, 5 runs: from 32 s (27 atoms, 64 k-points, cell with vacuum) to 3.6 min (54 atoms, 42 k-points, cell with vacuum) on 16 vCPUs (AMD EPYC), summing to 7.1 min.", "Our DFT code, r²SCAN single point, 3 runs (9 atoms): from 34 s (1,024 k-points) to 1.9 min (1,260 k-points) on 4 vCPUs (AMD EPYC), summing to 4.2 min.", "Together these used 4.8 vCPU-hours.", "These runs were for 4 cuts of its faces together."]}}